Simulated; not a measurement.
{"formula": "Ta2Co3Ru", "space_group": "P6_3/mmc", "property": "Bader charges", "method": {"name": "r²SCAN, with Bader's analysis of the density", "program": "our DFT code", "known_error": "In our tests on over 100 crystals, our DFT code's and VASP's mean charges of an element differed by 0.01 e in the median, and by about 0.3 e at most, in perchlorates, where our DFT code's match a calculation with all the electrons."}, "notes": ["A Bader charge is not an oxidation state: in a salt it's usually smaller, and in an alloy it also counts how the atoms share the space.", "Our own script averages the atoms' charges, and gives any maximum of the density on a bond between two like atoms of a non-metal or metalloid to those atoms.", "Electrons between the atoms, as in an electride, count as an atom's unless the density has a maximum there.", "The values leave out spin–orbit coupling.", "The remaining notes are on the crystal's structure and ground state.", "r²SCAN puts the magnetic metals Cr, Fe and Co too low in energy beside many of their compounds, so one that has been made can seem unstable, most of all where that element is among its competing phases.", "r²SCAN can give a metal moments that are too large, or that the real one lacks, and can choose the wrong order."], "caution": "The crystal's structure or ground state is in some doubt; see the notes after the results.", "structure": {"cell": {"a": 4.776, "c": 8.097}, "sites": [["Ta", "4f", "1/3", "2/3", 0.0729], ["Co", "6h", 0.8283, 0.6566, 0.25], ["Ru", "2a", 0, 0, 0]], "relaxed_in": "r²SCAN", "starting_structure": "a calculated one, made by putting other elements into a structure from the Materials Project or the Crystallography Open Database and relaxing it with the learned potential PET-OMat"}, "values": {"mean_charges_e": {"Ta": 1.07, "Co": -0.37, "Ru": -1.03}, "mean_basin_volumes_Å3": {"Ta": 14.2, "Co": 11.7, "Ru": 16.5}}, "ground_state": {"method": "r²SCAN", "program": "our DFT code", "energy_above_hull_meV_per_atom": 74, "magnetic_order": "antiferromagnetic"}, "notes_on_the_results": {"notes": ["The remaining notes are on the crystal's structure and ground state.", "In its magnetic order, a distortion strains the crystal by up to 0.3%, which is averaged out in the structure that is given."]}, "run_times": {"this_property": ["Our DFT code, r²SCAN single point with Bader charges (24 atoms, 270 k-points, spin-polarised): 2.2 min on 16 vCPUs (Intel Xeon)."]}}